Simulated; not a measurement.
{"formula": "BaAu6Ge2", "space_group": "P4/mmm", "property": "Bader charges", "method": {"name": "r²SCAN, with Bader's analysis of the density", "program": "our DFT code", "known_error": "In our tests on over 100 crystals, our DFT code's and VASP's mean charges of an element differed by 0.01 e in the median, and by about 0.3 e at most, in perchlorates, where our DFT code's match a calculation with all the electrons."}, "notes": ["Sites are numbered by element in the order of the structure's list, and are given only where an element's atoms differ by 0.05 e or more.", "A Bader charge is not an oxidation state: in a salt it's usually smaller, and in an alloy it also counts how the atoms share the space.", "Our own script averages the atoms' charges, and gives any maximum of the density on a bond between two like atoms of a non-metal or metalloid to those atoms.", "Electrons between the atoms, as in an electride, count as an atom's unless the density has a maximum there.", "The values leave out spin–orbit coupling."], "values": {"mean_charges_e": {"Ba": 1.35, "Au": -0.27, "Ge": 0.13}, "charges_of_unlike_sites_e": {"Au1": -0.08, "Au2": -0.12, "Au3": -0.35}, "mean_basin_volumes_Å3": {"Ba": 25.0, "Au": 20.5, "Ge": 18.7}}, "structure": {"cell": {"a": 4.666, "c": 8.522}, "sites": [["Ba", "1a", 0, 0, 0], ["Au", "1b", 0, 0, 0.5], ["Au", "1d", 0.5, 0.5, 0.5], ["Au", "4i", 0, 0.5, 0.2996], ["Ge", "2h", 0.5, 0.5, 0.1601]], "relaxed_in": "r²SCAN", "starting_structure": "a calculated one from the Alexandria database"}, "ground_state": {"method": "r²SCAN", "program": "our DFT code", "energy_above_hull_meV_per_atom": 51, "magnetic_order": "none"}, "run_times": {"this_property": ["Our DFT code, r²SCAN single point with Bader charges (9 atoms, 486 k-points): 29 s on 4 vCPUs (AMD EPYC)."]}}